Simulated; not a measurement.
{"formula": "Al2SbAs", "space_group": "I-42d", "property": "point defect", "of": {"defect": "O on Sb's site"}, "method": {"name": "HSE06 supercell at one k-point, with the atoms held where r²SCAN+rVV10 left them after a search in PBEsol, and corrected for its size", "program": "VASP 6.6.1, with our DFT code for the band gap and the permittivities, and pydefect 0.10.1 for the correction", "known_error": "Twenty donors' levels were 0.13 eV from measured ones on average, but the eight deeper than 0.1 eV were 0.3 off and the worst 1.2."}, "notes": ["Charges from +1 to −3 were calculated, in a supercell of 48 atoms whose images lie 11.1 Å apart. There, at one mean-value k-point, away from Γ, VASP relaxed 16 defect structures with PBEsol, and then, with r²SCAN+rVV10, the best at each charge that the defect held. A relaxation stops, often at its first step in the second functional, once it is predicted to gain under 4 meV more in the first or 8 meV in the second, and that gain is counted. One that runs out of steps may have up to 50 meV left. The size correction (after Kumagai and Oba) uses a static permittivity of 11.0 to 11.1 by axis.", "Only the nearest neighbours are listed, so longer bonds may be left out.", "The remaining notes are on the crystal's structure and ground state.", "The gap in r²SCAN+rVV10 is typically 20 to 30% too narrow, by our tests.", "With spin–orbit coupling a gap in r²SCAN+rVV10 is usually too narrow, so it needn't be nearer the real one than the gap without."], "values": {"host_band_gap_eV": 1.83, "stable_charges": [1, -1], "further_charges_may_be_stable": true, "transition_levels": [{"charges": "+1/-1", "above_valence_band_eV": 1.02, "below_conduction_band_eV": 0.81}]}, "structure": {"cell": {"a": 5.914, "c": 11.784}, "sites": [["Al", "8d", 0.2763, 0.25, 0.125], ["Sb", "4a", 0, 0, 0], ["As", "4b", 0, 0, 0.5]], "relaxed_in": "r²SCAN+rVV10", "starting_structure": "a calculated one from the Alexandria database"}, "ground_state": {"method": "r²SCAN+rVV10", "program": "our DFT code", "energy_above_hull_meV_per_atom": 18, "magnetic_order": "none"}, "notes_on_the_results": {"notes": ["VASP then ran HSE06 on five of the defect's structures and on the perfect cell, with the atoms held. Those are the states that were stable in r²SCAN or might become so, and the hybrid hasn't tested any other charge. The valence-band top is the perfect cell's highest level, moved by r²SCAN's step from its k-point to the true top, and the gap of 1.8 eV is HSE06's by our DFT code. These values leave out spin–orbit coupling, which narrows the ground state's gap by 0.14 eV.", "As the Fermi level rises through the gap, the defect's charge goes from +1 to −1. (+1/−1) lies 1.02 eV above the valence-band top and 0.81 eV below the conduction-band bottom. It takes more than one electron at once, but there the charge 0 lies 0.08 eV higher, so near that a negative U isn't shown.", "Counting from the valence-band top, the study from r²SCAN+rVV10's energies, in the same gap, has (+1/−1) at 0.92 eV.", "At a charge of +1, it has 3 Al at 1.95 Å, where Sb had 4 Al at 2.65 Å (of which 1 Al is now 3.84 Å away), and lies 0.6 Å off the site. At a charge of −1, it has 3 Al at 1.85 to 2.00 Å, where Sb had 4 Al at 2.65 Å (of which 1 Al is now 3.26 Å away), and lies 0.9 Å off the site, and one Al atom has moved 1.1 Å towards the defect's site."]}, "run_times": {"this_property": ["Our DFT code, r²SCAN single point, 2 runs (8 atoms): 6 s (75 k-points) and 6 s (200 k-points) on 4 vCPUs.", "Our DFT code, r²SCAN single point with band energies, 3 runs (8 atoms): from 7 s (75 k-points, bands at 49 k-points) to 8 s (5×5×5 k-mesh, bands at 4 k-points) on 4 vCPUs, summing to 22 s.", "Our DFT code, HSE06 single point with band energies (8 atoms, 75 k-points, bands at 2 k-points): 37 s on 16 vCPUs (AMD EPYC).", "Our DFT code, r²SCAN DFPT Γ-point phonons, permittivity and Born charges with their ground state (8 atoms, 75 k-points, 7×7×7 k-mesh for the density and further k-points of its own for the field's response): 34 s on 16 vCPUs (AMD EPYC).", "pydefect, finite-size charge corrections, 21 runs: 2 to 4 s each on 4 vCPUs (AMD EPYC), summing to 52 s.", "Its runs, timed or not, include those on the perfect crystal, and the semilocal search for the defect's structures."]}}